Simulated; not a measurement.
{"formula": "BaMg2OsH8", "space_group": "P4_2/mmc", "property": "dielectric response", "method": {"name": "r²SCAN perturbation theory, at 0 K", "program": "dft"}, "notes": ["The indices and the reflectance, at normal incidence, hold well below the gap and above the vibrations, and the polarisability is by Clausius and Mossotti's relation. A single permittivity is a mean over directions, and the single index and the reflectance follow from the mean electronic permittivity. The principal indices are listed lowest first, and the birefringence is their spread.", "Tensors have x along a and y in the plane of a and b, and a Born tensor is that of the atom at its site's listed position, with a row for each direction of the field. An element's sites are numbered in the structure's order.", "The listed frequencies are harmonic, at Γ and transverse, with each degenerate set given once, and a negative one is imaginary. Stability away from Γ wasn't calculated.", "The values leave out spin–orbit coupling.", "The remaining notes are on the crystal's structure and ground state.", "The gap in r²SCAN is typically 20 to 30% too narrow, by our tests."], "caution": "Some of these results are doubtful; see the notes after them.", "structure": {"cell": {"a": 4.964, "c": 10.809}, "sites": [["Ba", "2c", 0, 0.5, 0], ["Mg", "4i", 0, 0.5, 0.3604], ["Os", "2e", 0, 0, 0.25], ["H", "4g", 0, 0, 0.0936], ["H", "4k", 0.2498, 0.5, 0.5], ["H", "8n", 0.2436, 0.2436, 0.25]], "relaxed_in": "r²SCAN", "starting_structure": "a measured one from the Crystallography Open Database"}, "values": {"static_permittivity": null, "electronic_permittivity": 4.22, "ionic_permittivity": null, "refractive_index": 2.05, "principal_refractive_indices": [2.023, 2.023, 2.116], "birefringence": 0.093, "reflectance_below_the_gap": 0.119, "electronic_polarisability_Å3_per_formula_unit": 16.5, "static_permittivity_tensor": null, "electronic_permittivity_tensor": [[4.09, 0, 0], [0, 4.09, 0], [0, 0, 4.48]], "born_charges_e": [{"site": "Ba", "mean": 2.59, "tensor": [[2.16, 0, 0], [0, 3.05, 0], [0, 0, 2.55]]}, {"site": "Mg", "mean": 1.83, "tensor": [[1.14, 0, 0], [0, 2.44, 0], [0, 0, 1.89]]}, {"site": "Os", "mean": -3.06, "tensor": [[-3.02, 0, 0], [0, -3.02, 0], [0, 0, -3.13]]}, {"site": "H1", "mean": -0.26, "tensor": [[0.21, 0, 0], [0, 0.03, 0], [0, 0, -1.03]]}, {"site": "H2", "mean": -0.97, "tensor": [[-0.88, 0, 0], [0, -1.05, 0], [0, 0, -0.99]]}, {"site": "H3", "mean": -0.18, "tensor": [[-0.37, -0.45, 0.01], [-0.45, -0.37, -0.01], [-0.01, 0.01, 0.21]]}], "infrared_active_frequencies_cm-1": [-12, 76, 83, 194, 215, 240, 316, 623, 692, 783, 824, 879, 1006, 1018, 1083, 1708, 1763], "permittivity_that_each_adds": null, "other_optical_frequencies_cm-1": [39, 87, 115, 180, 241, 245, 318, 332, 343, 370, 371, 616, 702, 746, 747, 855, 857, 881, 975, 1019, 1021, 1166, 1235, 1235, 1707, 1858, 1929, 1929, 1981, 1981, 2055, 2077], "highest_polar_longitudinal_frequency_cm-1": 1811}, "ground_state": {"method": "r²SCAN", "program": "dft", "energy_above_hull_meV_per_atom": 0, "magnetic_order": "none"}, "notes_on_the_results": {"notes": ["The static permittivity is too unsure to count as a result. A polar vibration, at 12i cm⁻¹, is too near zero to tell whether the crystal would distort, since for such a vibration a real frequency under 50 cm⁻¹ can't be told from an imaginary one. From the electrons and the real vibrations alone, the static permittivity would be 8.51 in the plane of a and b and 13.0 along c, with a mean of 10.0. That leaves out a polar vibration that came out imaginary or at zero, so a real crystal's value may be far higher for a field along that vibration's dipole.", "The lowest optical vibration's kinetic energy is 58% Ba, 24% Os and 14% H, and the highest one's 100% H.", "The structure's symmetry forbids piezoelectricity."], "on_the_method": {"known_error": "In our tests against measurements, in r²SCAN, electronic permittivities under 5, in transition metals' compounds, were typically 10% off (4 crystals)."}}, "run_times": {"this_property": ["r²SCAN DFPT Γ-point phonons, permittivity and Born charges with their ground state (24 atoms, 64 k-points, further k-points of its own for the field's response): 37 s on 16 vCPUs (AMD EPYC)."]}}